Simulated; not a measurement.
{"formula": "YAuSnTe3", "space_group": "Pnma", "property": "effective masses", "method": {"name": "r²SCAN+rVV10 without spin–orbit coupling or phonons, as the bare bands' conductivity masses, averaged over each edge's carriers at 300 K", "program": "The DFT code and BoltzTraP2 26.3.1", "known_error": "In our tests against HSE06 with spin–orbit coupling, r²SCAN's mean masses were 8% off for the electrons of 12 semiconductors and 13% off for the holes of nine, which were mostly too light."}, "notes": ["A carrier's mass is the harmonic mean over directions.", "The distance to the next band is the least at one k-point, among the states within 0.1 eV of the edge.", "Spin–orbit coupling on its heavy atoms can change the masses markedly.", "Coordinates of k are in the reciprocal axes of the conventional cell.", "The remaining notes are on the crystal's structure and ground state.", "Without spin–orbit coupling, a narrow gap in r²SCAN+rVV10 of a compound of Sb, Te, Hg or Tl can be too wide as well as too narrow.", "With spin–orbit coupling a gap in r²SCAN+rVV10 is usually too narrow, so it needn't be nearer the real one than the gap without."], "caution": "Some of these results are doubtful; see the notes after them.", "structure": {"cell": {"a": 11.193, "b": 4.333, "c": 14.592}, "sites": [["Y", "4c", 0.0304, 0.25, 0.2367], ["Au", "4c", 0.2619, 0.25, 0.7311], ["Sn", "4c", 0.309, 0.25, -0.0014], ["Te", "4c", 0.0439, 0.25, 0.6115], ["Te", "4c", 0.2742, 0.25, 0.3469], ["Te", "4c", 0.4211, 0.25, 0.5952]], "relaxed_in": "r²SCAN+rVV10", "starting_structure": "a calculated one from the Open Quantum Materials Database"}, "values": {"electron_mass_mₑ": 0.69, "electron_masses_by_direction_mₑ": {"along b": 0.56, "along a": 0.75, "along c": 0.83}, "electron_density_of_states_mass_mₑ": 1.8, "effective_density_of_conduction_states_at_300_K_per_cm3": 6.2e+19, "conduction_bottom_at": "near k = (0, 0.46, 0.31)", "distance_to_the_next_conduction_band_eV": 0.0, "hole_mass_mₑ": 0.3, "hole_masses_by_direction_mₑ": {"along b": 0.15, "along c": 0.63, "along a": 0.65}, "hole_density_of_states_mass_mₑ": 0.71, "effective_density_of_valence_states_at_300_K_per_cm3": 1.5e+19, "valence_top_at": "Γ", "distance_to_the_next_valence_band_eV": 0.11}, "ground_state": {"method": "r²SCAN+rVV10", "program": "dft", "energy_above_hull_meV_per_atom": 61, "magnetic_order": "none"}, "notes_on_the_results": {"notes": ["The conduction band comes within 0.02 eV of its bottom at the zone-boundary point k = (0, 0.5, 0.5) too.", "HSE06 puts the conduction bottom at zone-boundary point k = (0, 0.5, 0.5), so the electrons' masses may differ from these.", "HSE06 puts the valence top near k = (0, 0.13, 0), so the holes' masses may differ from these.", "The remaining notes are on the crystal's structure and ground state.", "The crystal's relaxation moved far from the starting structure.", "The ground state's band edges weren't searched for again with spin–orbit coupling, so its gap with that may be too wide."]}, "run_times": {"this_property": ["r²SCAN+rVV10 single point with band energies, 7 runs (24 atoms, 40 k-points): from 10 s (bands at 1 k-point) to 1.7 min (bands at 320 k-points) on 16 vCPUs, summing to 6.8 min.", "BoltzTraP2, band interpolation and Boltzmann transport (24 atoms, 9 bands, 637 irreducible k-points): 12 s on 4 vCPUs (AMD EPYC).", "Together these used 1.8 vCPU-hours."]}}